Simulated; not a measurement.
{"title": "Ligand exchange on a hydrogen-ended face, on Ge(100)-(2×1), with one H on each dimer atom: Si₂Cl₆ binds at Ge–H and loses Cl as HCl", "sort": "ligand exchange on a hydrogen-ended face", "process": "Steps of this sort occur in a precursor's half-cycle of atomic layer deposition. These molecules and this surface are one of many combinations that were calculated for comparison, and need not be a working process.", "equation": "Ge–H* + Si₂Cl₆ → Ge–Si(SiCl₃)Cl₂* + HCl", "notation": "A star marks what is bound to the surface. SiCl₃ is trichlorosilyl.", "surface": "Ge(100)-(2×1), with one H on each dimer atom", "molecules": ["Si₂Cl₆, hexachlorodisilane (HCDS)", "HCl, hydrogen chloride"], "series": [{"series": "on several surfaces: Si₂Cl₆ binds at X–H and loses Cl as HCl", "what_changes": "the surface", "here": "Ge(100)-(2×1), with one H on each dimer atom"}, {"series": "on Ge(100)-(2×1), with one H on each dimer atom: a precursor of Si binds at Ge–H and loses Cl as HCl", "what_changes": "the rest of the precursor", "here": "Si₂Cl₆"}], "method": {"slab": "The slab was cut from the bulk crystal, with 7 atomic layers and an H-capped back. The lowest 2 layers and their H are held. The cell has r²SCAN+rVV10's own lattice constants. For this record DFT relaxed all but the 32 held atoms of the slab's 80 (Ge₅₆H₂₄), in a periodic cell of 11.31 by 11.31 Å at 90° (1.28 nm²) that is 30 Å high.", "dft": "Plane-wave PAW DFT in our DFT code, with a cutoff of 510 eV (around which the plane waves fade out), a 2×2 mesh of k-points shifted from Γ by 0.5 and 0.5 of a step, Gaussian smearing of 0.01 eV and a dipole correction. Each gas is one molecule in a box, at the same cutoff. Structures were converged on r²SCAN+rVV10's own forces, to 0.03 eV/Å unless a doubt says otherwise, by our optimiser, in which a learned potential only chooses the next point. Each energy is then a single point with a search for lower electronic states, magnetic ones included. The values in HSE06-D3(BJ), rev-vdW-DF2, RPBE and ωB97M-V are such single points on r²SCAN+rVV10's structures, and not those methods' own minima or saddles. RPBE has no dispersion term, so can put a state that dispersion binds, as it does a large adsorbed molecule, far too high. The values on a finer k-mesh are single points on the same structures. VASP 6.6.1 repeated r²SCAN+rVV10's single points, with its own PAW datasets and a cutoff of 600 eV.", "search": "Paths were searched with the potential PET-MAD (PET-MAD-S 1.6, learned from r²SCAN without spin), with D3(BJ) added. From 2 choices of reacting atoms it relaxed 224 poses with the bonds half made, tried to climb from 32 of them to saddles, and drove the bonds from 20 other starts, and found 15 paths, repeats included. A second learned potential made 165 further searches for saddles and relaxed 200 poses of the adsorbed gas. The path that is given began as the second potential's proposal. 4 of the lowest paths were then tried in DFT. The record gives one that runs downhill from the gas if there is one, and otherwise the lowest, preferring those without side reactions. Each saddle has a negative curvature in DFT, and was followed down on both sides. A lower path, or another reaction altogether, may exist. Any barrier between the gas and the path's start wasn't searched for in DFT.", "zero_point_terms": "They are harmonic, from the vibrations of 14 atoms at and around the reacting bonds, with all the others held. Each is for r²SCAN+rVV10's own states, and needn't suit a method whose value is between others.", "warnings": "The optimiser's points go through the program's interface for dynamics, which can warn of a trajectory's energy whenever the search jumps to an unrelated structure. A real change of electronic state at a given structure shows against its single point, and is then listed as a doubt."}, "known_errors": ["This sort of step hasn't been checked against measurements. Where 17 of our saddles' energies from the gas were set against experiments, mostly for small molecules on silicon and metals, r²SCAN+rVV10 was off by 0.38 eV on average (70% of their mean size), and too low in 16. On the same structures the error was 0.30 eV (55%) in rev-vdW-DF2, 0.28 eV (51%) in RPBE.", "In 97 random steps of this kind, searched with one potential, a second search with twice the tries found a path more than 0.1 eV lower, or one with no barrier, in 16, where barriers averaged 0.9 eV. Three slower ones hadn't ended, and neither search can find a mechanism that wasn't among its routes.", "On our structures, mostly of non-metals, VASP's single points repeated 133 of r²SCAN+rVV10's barriers to 0.008 eV on average (1% of their mean size), and 159 reaction energies to 0.012 eV (1%). A finer k-mesh moved such values by under 0.01 eV on average (under 1%), and by 0.17 eV at most.", "Energies are electronic ones, extrapolated to no smearing, with no zero-point, thermal or entropy terms and no spin–orbit coupling. They hold for this slab and coverage, and the slab's size wasn't varied for this case."], "reacting_bonds": {"site_and_mechanism": "at a GeH bonded to three Ge, with that group's own hydrogen", "bonds_to_form": ["H74–Cl87", "Si81–Ge50"], "bonds_to_break": ["Ge50–H74", "Si81–Cl87"]}, "outcome": "One saddle was found on the path.", "values": [{"quantity": "barrier", "definition": "The energy of the saddle less that of the adsorbed complex. The path itself starts 0.10 eV above the latter, and no barrier between those two was calculated.", "eV": {"r²SCAN+rVV10": 1.68, "HSE06-D3(BJ)": 1.69, "rev-vdW-DF2": 1.5, "RPBE": 1.8, "ωB97M-V": 1.93, "r²SCAN+rVV10 on a finer k-mesh": 1.68, "r²SCAN+rVV10 in VASP": 1.67}, "agreement": "The slab's 4 methods with dispersion span 0.43 eV, or 26% of r²SCAN+rVV10's value.", "zero_point_term_to_add_eV": {"r²SCAN+rVV10": -0.08}}, {"quantity": "saddle's energy from the gas", "definition": "The energy of the saddle less that of the reactants apart. It's negative where the saddle lies below the gas's level.", "eV": {"r²SCAN+rVV10": 1.18, "HSE06-D3(BJ)": 0.95, "rev-vdW-DF2": 1.07, "RPBE": 2.44, "ωB97M-V": 1.26, "r²SCAN+rVV10 on a finer k-mesh": 1.18, "r²SCAN+rVV10 in VASP": 1.15}, "agreement": "The slab's 4 methods with dispersion agree on the sign, and span 0.31 eV, or 26% of r²SCAN+rVV10's value. RPBE, without dispersion, has the same sign as r²SCAN+rVV10.", "zero_point_term_to_add_eV": {"r²SCAN+rVV10": -0.06}}, {"quantity": "reverse barrier", "definition": "The energy of the saddle less that of the path's end.", "eV": {"r²SCAN+rVV10": 1.08, "HSE06-D3(BJ)": 1.2, "rev-vdW-DF2": 0.98, "RPBE": 1.0, "ωB97M-V": 1.32, "r²SCAN+rVV10 on a finer k-mesh": 1.08, "r²SCAN+rVV10 in VASP": 1.09}, "agreement": "The slab's 4 methods with dispersion span 0.34 eV, or 31% of r²SCAN+rVV10's value.", "zero_point_term_to_add_eV": {"r²SCAN+rVV10": -0.06}}, {"quantity": "largest rise", "definition": "Each method's own largest rise from one state to a later one, between the reactants and the products, among the states that it calculated. In r²SCAN+rVV10 it's from the adsorbed complex to the saddle.", "eV": {"r²SCAN+rVV10": 1.68, "HSE06-D3(BJ)": 1.69, "rev-vdW-DF2": 1.5, "RPBE": 2.44, "ωB97M-V": 1.93, "r²SCAN+rVV10 on a finer k-mesh": 1.68, "r²SCAN+rVV10 in VASP": 1.67}, "agreement": "The slab's 4 methods with dispersion span 0.43 eV, or 26% of r²SCAN+rVV10's value.", "zero_point_term_to_add_eV": {"r²SCAN+rVV10": -0.08}}, {"quantity": "adsorption energy", "definition": "The energy of the adsorbed complex less that of the reactants apart. It's negative where the gas binds, before it reacts. Only places near the reacting sites were searched.", "eV": {"r²SCAN+rVV10": -0.5, "HSE06-D3(BJ)": -0.75, "rev-vdW-DF2": -0.43, "RPBE": 0.64, "ωB97M-V": -0.67, "r²SCAN+rVV10 on a finer k-mesh": -0.5, "r²SCAN+rVV10 in VASP": -0.53}, "agreement": "The slab's 4 methods with dispersion agree on the sign, and span 0.32 eV, or 64% of r²SCAN+rVV10's value. RPBE, without dispersion, has the opposite sign to r²SCAN+rVV10.", "zero_point_term_to_add_eV": {"r²SCAN+rVV10": 0.02}}, {"quantity": "reaction energy", "definition": "The energy of the products apart less that of the reactants apart. It's negative where the step releases energy. The surface after was relaxed from this path's end, and may not be in its lowest form.", "eV": {"r²SCAN+rVV10": 0.19, "HSE06-D3(BJ)": -0.16, "rev-vdW-DF2": 0.14, "RPBE": 0.91, "ωB97M-V": 0.08, "r²SCAN+rVV10 on a finer k-mesh": 0.19, "r²SCAN+rVV10 in VASP": 0.16}, "agreement": "The slab's 4 methods with dispersion disagree on the sign, and span 0.35 eV, or 184% of r²SCAN+rVV10's value. RPBE, without dispersion, has the same sign as r²SCAN+rVV10.", "zero_point_term_to_add_eV": {"r²SCAN+rVV10": -0.03}}, {"quantity": "reaction energy to the lowest product found", "definition": "The same equation's energy, to the lowest product of a separate search over sites and conformers, which a learned potential proposed and DFT relaxed. No path to that product was calculated. This case's series take this value. Its route or site, before it relaxed: at a GeH bonded to three Ge, with that group's own hydrogen. In it Ge50 is bonded to Si81, Ge47, Ge42 and Ge53; Si81 is bonded to Cl88, Cl86, Si83 and Ge50.", "eV": {"r²SCAN+rVV10": 0.13, "HSE06-D3(BJ)": -0.23, "rev-vdW-DF2": 0.06, "RPBE": 0.79, "ωB97M-V": 0.02, "r²SCAN+rVV10 on a finer k-mesh": 0.13, "r²SCAN+rVV10 in VASP": 0.09}, "agreement": "The slab's 4 methods with dispersion disagree on the sign, and span 0.36 eV, or 277% of r²SCAN+rVV10's value. RPBE, without dispersion, has the same sign as r²SCAN+rVV10."}, {"quantity": "reaction energy before anything leaves", "definition": "The energy of the path's end less that of the reactants apart.", "eV": {"r²SCAN+rVV10": 0.1, "HSE06-D3(BJ)": -0.25, "rev-vdW-DF2": 0.09, "RPBE": 1.43, "ωB97M-V": -0.06, "r²SCAN+rVV10 on a finer k-mesh": 0.1, "r²SCAN+rVV10 in VASP": 0.06}, "agreement": "The slab's 4 methods with dispersion disagree on the sign, and span 0.35 eV. RPBE, without dispersion, has the same sign as r²SCAN+rVV10.", "zero_point_term_to_add_eV": {"r²SCAN+rVV10": 0.01}}, {"quantity": "desorption energy of what leaves", "definition": "The energy of the products apart less that of the path's end. It includes the surface's relaxation afterwards, and no barrier to it was searched for.", "eV": {"r²SCAN+rVV10": 0.09, "HSE06-D3(BJ)": 0.1, "rev-vdW-DF2": 0.05, "RPBE": -0.53, "ωB97M-V": 0.14, "r²SCAN+rVV10 on a finer k-mesh": 0.09, "r²SCAN+rVV10 in VASP": 0.1}, "agreement": "The slab's 4 methods with dispersion agree on the sign, and span 0.09 eV. RPBE, without dispersion, has the opposite sign to r²SCAN+rVV10.", "zero_point_term_to_add_eV": {"r²SCAN+rVV10": -0.04}}], "rate_constants": {"about": "log₁₀ of rates in s⁻¹ over one saddle at one site, by harmonic transition-state theory. Each takes its method's energies, and r²SCAN+rVV10's quantum vibrations of the atoms that the zero-point terms cover, with those under 50 cm⁻¹ raised to that. The spread is that of the methods with dispersion. It isn't the whole error, since tunnelling, other paths, anharmonic motion and the other atoms' entropy are left out. None is given where a barrier is too low for the theory, or from a molecule that the method binds by under 3kT. They haven't been checked against measurements, and aren't rates of growth or etching.", "tables": [{"of": "From the gas over the saddle. It's for a free site and an ideal gas at 1 Torr, and holds while adsorbed molecules mostly desorb again. None is given where they would mostly fill the site.", "rates": [{"celsius": 100, "log10_per_second": {"r²SCAN+rVV10": -15.3, "HSE06-D3(BJ)": -12.2, "rev-vdW-DF2": -13.8, "RPBE": -32.3, "ωB97M-V": -16.5}, "spread_in_decades": 4.3}, {"celsius": 200, "log10_per_second": {"r²SCAN+rVV10": -11.9, "HSE06-D3(BJ)": -9.4, "rev-vdW-DF2": -10.7, "RPBE": -25.3, "ωB97M-V": -12.8}, "spread_in_decades": 3.4}, {"celsius": 300, "log10_per_second": {"r²SCAN+rVV10": -9.6, "HSE06-D3(BJ)": -7.6, "rev-vdW-DF2": -8.6, "RPBE": -20.7, "ωB97M-V": -10.4}, "spread_in_decades": 2.8}, {"celsius": 400, "log10_per_second": {"r²SCAN+rVV10": -8.0, "HSE06-D3(BJ)": -6.2, "rev-vdW-DF2": -7.1, "RPBE": -17.4, "ωB97M-V": -8.6}, "spread_in_decades": 2.4}]}, {"of": "From the adsorbed complex over the saddle. The molecule can desorb instead, so this doesn't rank gases by how readily they react.", "rates": [{"celsius": 100, "log10_per_second": {"r²SCAN+rVV10": -8.6, "HSE06-D3(BJ)": -8.8, "rev-vdW-DF2": -6.2, "RPBE": null, "ωB97M-V": -12.0}, "spread_in_decades": 5.8}, {"celsius": 200, "log10_per_second": {"r²SCAN+rVV10": -3.9, "HSE06-D3(BJ)": -4.1, "rev-vdW-DF2": -2.0, "RPBE": null, "ωB97M-V": -6.6}, "spread_in_decades": 4.6}, {"celsius": 300, "log10_per_second": {"r²SCAN+rVV10": -0.9, "HSE06-D3(BJ)": -1.0, "rev-vdW-DF2": 0.7, "RPBE": null, "ωB97M-V": -3.1}, "spread_in_decades": 3.8}, {"celsius": 400, "log10_per_second": {"r²SCAN+rVV10": 1.2, "HSE06-D3(BJ)": 1.1, "rev-vdW-DF2": 2.6, "RPBE": null, "ωB97M-V": -0.7}, "spread_in_decades": 3.3}]}, {"of": "Backwards from the path's end over the saddle. The molecule can desorb instead, so this doesn't rank gases by how readily they react.", "rates": [{"celsius": 100, "log10_per_second": {"r²SCAN+rVV10": null, "HSE06-D3(BJ)": null, "rev-vdW-DF2": null, "RPBE": null, "ωB97M-V": -4.6}}]}]}, "states": {"about": "All of these are r²SCAN+rVV10's, unless a key names another method. An atom's number is its place in the cell, and a bonded neighbour is any atom within about 1.3 times the sum of the covalent radii, which at a saddle can be a mere contact. Energies count from the surface before the step, with any arriving gas far away. An imaginary wavenumber is from DFT's curvature along a direction that the optimiser's model gave, so its size is a lower limit. Stiff vibrations are the harmonic ones above 1300 cm⁻¹, of the atoms around the reacting bonds alone. Bader's charges are left out where their basins were doubtful, and on a slab with covalent bonds between like atoms, where their signs can mislead. Löwdin's are on another scale, and are too positive by the electrons that their orbitals miss, as their mean shows. A slab's gap and edges are those of the whole thin slab at its k-points, surface states and underside included, so they aren't the material's own. Those points omit Γ, so they can overstate even the slab's gap, and serve only to compare states. Where a molecule has no bound empty level, its LUMO is a state of its box. The dipole is the whole cell's, and is positive where its positive end is on top.", "in_order": [{"state": "the surface before the step", "is": "a minimum", "lengths_Å": {"Ge50–H74": 1.54}, "stiff_vibrations_per_cm": [2048, 2056], "bonded_neighbours_Å": {"Ge50": "H74 1.54, Ge42 2.45, Ge47 2.45, Ge53 2.50", "H74": "Ge50 1.54"}, "loewdin_charges_e": {"Ge50": 0.1, "H74": -0.02, "mean of all atoms": 0.03}, "gap_eV": {"r²SCAN+rVV10": 1.39, "HSE06-D3(BJ)": 1.79}, "band_edges_from_the_vacuum_eV": {"r²SCAN+rVV10": {"highest_filled": -4.93, "lowest_empty": -3.54}, "HSE06-D3(BJ)": {"highest_filled": -5.11, "lowest_empty": -3.32}}, "dipole_e_Å": -0.01}, {"state": "the arriving gas", "is": "a molecule of Si₂Cl₆", "lengths_Å": {"Si81–Cl87": 2.03}, "bonded_neighbours_Å": {"Si81": "Cl87 2.03, Cl86 2.03, Cl88 2.03, Si83 2.33", "Cl87": "Si81 2.03"}, "loewdin_charges_e": {"Si81": 0.91, "Cl87": -0.2, "mean of all atoms": 0.08}, "homo_lumo_gap_eV": {"r²SCAN+rVV10": 6.07, "HSE06-D3(BJ)": 6.81}}, {"state": "the adsorbed complex", "is": "a minimum off the path, the lowest that was found with the gas whole, which may lie at another site", "energy_eV": -0.5, "lengths_Å": {"Si81–Cl87": 2.04, "Si83–H74": 2.62, "Si81–H74": 2.67}, "stiff_vibrations_per_cm": [2038, 2067], "bonded_neighbours_Å": {"H74": "Ge50 1.54", "Si81": "Cl87 2.04, Cl86 2.04, Cl88 2.04, Si83 2.36", "Si83": "Cl84 2.04, Cl85 2.04, Cl82 2.04, Si81 2.36", "Cl87": "Si81 2.04"}, "loewdin_charges_e": {"H74": -0.08, "Si81": 0.9, "Si83": 0.88, "Cl87": -0.2, "mean of all atoms": 0.03}, "gap_eV": {"r²SCAN+rVV10": 1.39, "HSE06-D3(BJ)": 1.79}, "dipole_e_Å": -0.07}, {"state": "the path's start", "is": "a minimum", "energy_eV": -0.4, "lengths_Å": {"H74–Cl87": 3.06, "Si81–Ge50": 4.57, "Ge50–H74": 1.54, "Si81–Cl87": 2.04}}, {"state": "the saddle", "is": "a saddle", "energy_eV": 1.18, "lengths_Å": {"H74–Cl87": 1.88, "Si81–Ge50": 2.8, "Ge50–H74": 1.83, "Si81–Cl87": 2.94}, "angles_deg": {"Ge50–H74–Cl87": 138, "Si81–Cl87–H74": 31, "H74–Ge50–Si81": 34, "Cl87–Si81–Ge50": 74}, "imaginary_wavenumber_per_cm": 511, "stiff_vibrations_per_cm": [1467, 2085], "bonded_neighbours_Å": {"Ge50": "H74 1.83, Ge42 2.44, Ge47 2.45, Ge53 2.51, Si81 2.80", "H74": "Si81 1.64, Ge50 1.83", "Si81": "H74 1.64, Cl86 2.03, Cl88 2.07, Si83 2.34, Ge50 2.80", "Cl87": "none"}, "loewdin_charges_e": {"Ge50": 0.14, "H74": 0.05, "Si81": 0.76, "Cl87": -0.5, "mean of all atoms": 0.03}, "gap_eV": {"r²SCAN+rVV10": 1.41, "HSE06-D3(BJ)": 1.81}, "dipole_e_Å": -0.28}, {"state": "the path's end", "is": "a minimum", "energy_eV": 0.1, "lengths_Å": {"H74–Cl87": 1.3, "Si81–Ge50": 2.4, "Ge50–H74": 3.74, "Si81–Cl87": 3.54}, "stiff_vibrations_per_cm": [2077, 2683], "bonded_neighbours_Å": {"Ge50": "Si81 2.40, Ge47 2.46, Ge42 2.47, Ge53 2.51", "H74": "Cl87 1.30", "Si81": "Cl86 2.06, Cl88 2.08, Si83 2.36, Ge50 2.40", "Cl87": "H74 1.30"}, "loewdin_charges_e": {"Ge50": -0.03, "H74": 0.25, "Si81": 0.63, "Cl87": -0.16, "mean of all atoms": 0.03}, "gap_eV": {"r²SCAN+rVV10": 1.39, "HSE06-D3(BJ)": 1.79}, "dipole_e_Å": -0.25}, {"state": "the surface after the step", "is": "a minimum", "lengths_Å": {"Si81–Ge50": 2.37}, "stiff_vibrations_per_cm": [2067], "bonded_neighbours_Å": {"Ge50": "Si81 2.37, Ge47 2.46, Ge42 2.46, Ge53 2.51", "Si81": "Cl86 2.06, Cl88 2.07, Si83 2.32, Ge50 2.37"}, "loewdin_charges_e": {"Ge50": -0.06, "Si81": 0.64, "mean of all atoms": 0.03}, "gap_eV": {"r²SCAN+rVV10": 1.4, "HSE06-D3(BJ)": 1.79}, "band_edges_from_the_vacuum_eV": {"r²SCAN+rVV10": {"highest_filled": -5.24, "lowest_empty": -3.84}, "HSE06-D3(BJ)": {"highest_filled": -5.44, "lowest_empty": -3.65}}, "dipole_e_Å": -0.22}, {"state": "the leaving gas", "is": "a molecule of HCl", "lengths_Å": {"H74–Cl87": 1.28}, "stiff_vibrations_per_cm": [2971], "bonded_neighbours_Å": {"H74": "Cl87 1.28", "Cl87": "H74 1.28"}, "loewdin_charges_e": {"H74": 0.28, "Cl87": -0.19, "mean of all atoms": 0.05}, "homo_lumo_gap_eV": {"r²SCAN+rVV10": 7.77, "HSE06-D3(BJ)": 8.29}}]}, "structures": {"about": "Positions in Å of the reacting groups and the atoms that hold them, with the vacuum along +z. The slab is periodic in its plane, so two bonded atoms may be printed a cell apart. The minima and saddles are r²SCAN+rVV10's.", "the path's start": "Ge42 7.16 6.98 14.02; Ge47 9.98 9.82 14.01; Ge50 9.04 7.93 15.26; Ge53 10.80 6.17 15.25; H74 8.73 8.29 16.72; Si81 6.65 9.49 18.82; Cl82 3.74 11.61 19.13; Si83 4.98 10.39 20.19; Cl84 3.90 8.84 20.94; Cl85 5.84 11.43 21.70; Cl86 7.71 8.14 19.90; Cl87 5.73 8.54 17.27; Cl88 7.91 10.94 18.14", "the saddle": "Ge42 7.11 6.97 13.98; Ge47 10.01 9.87 14.01; Ge50 9.09 7.88 15.10; Ge53 10.85 6.09 15.23; H74 7.97 8.38 16.45; Si81 8.79 8.23 17.85; Cl82 8.29 11.65 17.71; Si83 8.04 10.11 19.03; Cl84 6.18 10.10 19.83; Cl85 9.34 10.40 20.58; Cl86 8.27 6.40 18.56; Cl87 6.13 8.70 16.70; Cl88 10.85 8.43 18.01", "the path's end": "Ge42 7.17 7.00 14.03; Ge47 10.00 9.81 14.04; Ge50 9.07 7.91 15.31; Ge53 10.82 6.12 15.21; H74 5.77 7.21 16.94; Si81 9.14 8.20 17.69; Cl82 8.35 11.58 17.26; Si83 8.49 10.20 18.77; Cl84 6.75 10.16 19.81; Cl85 9.94 10.84 20.06; Cl86 8.32 6.56 18.63; Cl87 5.69 8.51 16.98; Cl88 11.18 8.21 18.11"}, "run_times": ["search for the step's paths with the learned potential PET-MAD and D3(BJ) (88 atoms): 3,100 s on 16 vCPUs (AMD EPYC).", "first guesses at the step's saddles with the learned potential PET-MAD and D3(BJ) (88 atoms): 348 s on 16 vCPUs (AMD EPYC).", "searches for saddles and their ends with a learned potential, and not DFT, 3 runs (88 atoms): 24 to 200 s each on one shared H100.", "relaxations with a learned potential, and not DFT, 2 runs (86 to 88 atoms): 27 to 28 s each on one shared H100.", "checks of the proposed structures with the learned potential PET-MAD and D3(BJ), 2 runs (88 atoms): 28 to 69 s each on 8 vCPUs (AMD EPYC).", "r²SCAN+rVV10 relaxation in our DFT code, with the learned potential PET-MAD choosing the steps, 10 runs (80 to 88 atoms): 62 to 454 s each on 16 vCPUs (AMD EPYC, Intel Xeon).", "r²SCAN+rVV10 single point in our DFT code, with a search for lower electronic states, 13 runs (80 to 88 atoms): 94 to 394 s each on 16 vCPUs (AMD EPYC, AMD EPYC 9R45, Intel Xeon, Intel Xeon 6975P-C).", "r²SCAN+rVV10 relaxation of a molecule in our DFT code, with the learned potential PET-MAD choosing the steps, 2 runs (2 to 8 atoms): 12 to 21 s each on 8 vCPUs (AMD EPYC).", "r²SCAN+rVV10 single point of a molecule in our DFT code, with a search for lower electronic states, 4 runs (2 to 8 atoms): 12 to 53 s each on 8 vCPUs (AMD EPYC, Intel Xeon).", "r²SCAN+rVV10 search for saddles and their ends in our DFT code, with the learned potential PET-MAD choosing the steps (88 atoms): 2,443 s on 16 vCPUs (Intel Xeon).", "search for the lowest product with the learned potential PET-MAD and D3(BJ) (88 atoms): 231 s on 16 vCPUs (AMD EPYC).", "rev-vdW-DF2 single point in our DFT code, with a search for lower electronic states, 2 runs (80 to 86 atoms): 116 to 190 s each on 16 vCPUs (Intel Xeon).", "RPBE single point in our DFT code, with a search for lower electronic states, 2 runs (80 to 86 atoms): 93 to 105 s each on 16 vCPUs (AMD EPYC).", "HSE06-D3(BJ) single point in our DFT code, with a search for lower electronic states (86 atoms): 1,759 s on 16 vCPUs (Intel Xeon).", "ωB97M-V single point in our DFT code, with a search for lower electronic states (86 atoms): 2,740 s on 16 vCPUs (AMD EPYC).", "r²SCAN+rVV10 single point in our DFT code, with a search for lower electronic states, 2 runs (80 to 86 atoms): 215 to 219 s each on 32 vCPUs (Intel Xeon).", "rev-vdW-DF2 single point of a molecule in our DFT code, with a search for lower electronic states, 2 runs (2 to 8 atoms): 17 to 18 s each on 8 vCPUs (AMD EPYC, Intel Xeon).", "RPBE single point of a molecule in our DFT code, with a search for lower electronic states, 2 runs (2 to 8 atoms): 8 to 11 s each on 8 vCPUs (AMD EPYC, Intel Xeon).", "HSE06-D3(BJ) single point of a molecule in our DFT code, with a search for lower electronic states (8 atoms): 14 s on one H200.", "ωB97M-V single point of a molecule in our DFT code, with a search for lower electronic states (8 atoms): 13 s on one H200.", "HSE06-D3(BJ) single point of a molecule in our DFT code, with a search for lower electronic states (2 atoms): 17 s on 8 vCPUs (Intel Xeon).", "ωB97M-V single point of a molecule in our DFT code, with a search for lower electronic states (2 atoms): 51 s on 8 vCPUs (Intel Xeon).", "HSE06-D3(BJ) single point in our DFT code, with a search for lower electronic states (80 atoms): 20 s on one H200.", "ωB97M-V single point in our DFT code, with a search for lower electronic states (80 atoms): 57 s on one H100.", "rev-vdW-DF2 single points on 4 structures in our DFT code, with a search for lower electronic states (88 atoms): 682 s on 16 vCPUs (Intel Xeon).", "RPBE single points on 4 structures in our DFT code, with a search for lower electronic states (88 atoms): 752 s on 16 vCPUs (Intel Xeon).", "HSE06-D3(BJ) single points on 4 structures in our DFT code, with a search for lower electronic states (88 atoms): 3,043 s on 16 vCPUs (AMD EPYC).", "ωB97M-V single points on 4 structures in our DFT code, with a search for lower electronic states (88 atoms): 16,940 s on 16 vCPUs (Intel Xeon).", "r²SCAN+rVV10 single points on 4 structures in our DFT code, with a search for lower electronic states (88 atoms): 1,067 s on 32 vCPUs (AMD EPYC 9755).", "r²SCAN+rVV10 force constants by finite differences in our DFT code, 5 runs (80 to 88 atoms): 702 to 2,867 s each on 16 vCPUs (AMD EPYC, Intel Xeon).", "r²SCAN+rVV10 force constants by finite differences in our DFT code, 2 runs (2 to 8 atoms): 38 to 207 s each on 8 vCPUs (AMD EPYC, Intel Xeon)."]}